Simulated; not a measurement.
{"material": "amorphous SiO₂/largely crystalline HfO₂ with an oxide layer of Ca, at 3.6×10¹⁴ cations/cm²", "family": "thinner and thicker dipole layers between amorphous silica and largely crystalline hafnia", "design": {"dopant": "Ca", "codopant": null, "share": 50, "cations": 4}, "added_cations_1e14_per_cm2": {"Ca": 3.63}, "method": "Learned potentials made this structure. NEP89 quenched the two films, and PET-MAD relaxed them, and then, with every mass set to 25 u, melted the middle of the stack at 5000 K, held it at 3200 K for 4.5 ps, cooled it to 1400 K in 9 ps and then to 100 K, and relaxed it. r²SCAN at 500 eV (PAW, Γ point, dipole correction) then relaxed it for up to 12 steps, towards 0.12 eV/Å. Atoms tagged 0 stayed where the potentials put them, and those tagged 2 moved as one body. The undoped stacks' and crystalline oxides' values were calculated beforehand in the DFT code, with the same PAW files. A threshold shift is the vacuum step of a blank, which is the same stack with a layer of HfO₂, less this stack's. The blank's layer has as many cations as this one. What HSE06 adds to the blank is taken from a blank with eight. No cell was tested for whether bonds still join the silica to the hafnia.", "check_against_measurements": "At this dose the method failed its check. With La, Al and Y, mean shifts from the blank were 0.165 V off, where predicting no shift gives 0.166, though the three came out in the measured order. From the stack with no layer, which wasn't the check's zero, they were 0.05 V off. The measured values were interpolated or scaled from other doses, and the other elements and quantities are unchecked at this one. No measured shift was compared for Ca.", "limits": "There is no silicon channel, gate metal or fixed charge, and the layer was put at the interface by hand. The potentials have no explicit long-range electrostatics. PET-MAD's energies favour large dipoles more than r²SCAN's do, so it probably exaggerates differences between layers. The slab's free faces can set its gap. The melt's height is fixed by an assumed volume for each oxide, which the added thickness mostly repeats.", "note": "This is one small glass. Its step scatters from glass to glass by 0.6 to 1.2 V, depending on the layer, so only the mean of many is a prediction. A state's shares are as the DFT code divides it among the atoms, and another division would give other shares.", "zero_of_the_shifts": "The blank only adds HfO₂ to HfO₂, which should shift nothing, yet its vacuum step lies 0.21 ± 0.05 V from that of the stack with no layer, for an unknown cause. So the zero of these shifts is unsure by about that much, and those from the blank were mostly more negative than the measured ones.", "threshold_shift_of_all_cells_V": {"mean": -0.455, "standard_error": 0.08, "cells": 128, "mean_from_the_stack_with_no_layer": -0.241}, "r2SCAN": {"vacuum_step_hafnia_less_silica_eV": -1.24, "slab_gap_eV": 4.306, "highest_filled_state_shares": {"O": 0.94, "Si": 0.03, "Hf": 0.01, "Ca": 0.01}, "lowest_empty_state_shares": {"O": 0.4, "Si": 0.0, "Hf": 0.59, "Ca": 0.0}, "threshold_shift_V": -0.431, "largest_force_left_eV_per_angstrom": 0.112, "dopants": {"Ca": {"effective_coordination_number": 4.96, "oxygen_bond_angstrom": 2.366, "share_of_its_oxygens_on_Si": 0.5, "share_of_its_oxygens_on_Hf": 0.69}}, "Si_O_Si_bridges": 42, "oxygens_on_one_Si": 12, "O_O_bonds": 0}, "structure_from_the_learned_potentials": {"cell_angstrom": [10.5, 10.5, 28.0], "elements": "O Si O O O O O O O O O O O Si Si Si O O Si Si O O O O Si Si O Si Si O Si O Si O O O O Si O Si Si O O O Si O O O O O Si O O O O O O O Si O Si O Si O O Si Si Si Si O O O Hf O O Hf Hf O O O O O O O O O O O O Hf O O O Hf O Hf O O O O O O Hf O Hf O O Hf Hf Hf O O Hf O O O Hf Hf O O O O Hf O Hf Hf O Hf O Hf O Hf O O Hf Hf O O O Hf O O O Hf O O Ca O Ca O Ca Ca", "tags": "01100111000100001100110111110001100100111000001010010110000111100011001111121122222111212221111211212221112211212222112211212122112221122211121211111111", "positions_angstrom": [[9.02, 7.674, 6.266], [7.787, 8.01, 12.334], [4.438, 10.022, 11.609], [6.569, 7.898, 8.875], [5.704, 0.952, 7.917], [5.964, 3.505, 16.743], [7.014, 6.607, 12.547], [2.616, 1.681, 9.927], [7.184, 9.766, 6.328], [5.627, 4.313, 5.7], [6.888, 3.154, 7.584], [2.063, 4.341, 10.306], [9.786, 10.264, 6.225], [10.114, 6.482, 6.604], [3.222, 9.884, 6.546], [6.782, 3.162, 5.956], [9.049, 7.973, 13.36], [0.066, 7.406, 15.246], [4.653, 4.762, 6.965], [9.652, 3.538, 6.24], [5.562, 6.024, 10.504], [8.347, 8.179, 10.814], [3.261, 10.345, 8.098], [5.769, 2.674, 9.951], [5.87, 5.592, 12.03], [1.998, 7.841, 9.976], [3.115, 7.796, 11.194], [9.211, 6.722, 14.534], [9.175, 4.836, 8.862], [6.327, 1.685, 5.465], [5.993, 0.391, 6.393], [6.8, 10.158, 10.198], [3.348, 8.99, 12.311], [0.166, 2.249, 6.099], [3.303, 5.57, 6.541], [1.272, 5.345, 12.528], [5.41, 5.811, 7.931], [2.508, 6.942, 6.958], [4.059, 8.401, 13.642], [5.498, 2.737, 11.53], [7.649, 8.92, 9.536], [2.224, 7.022, 8.55], [3.272, 8.268, 6.465], [9.987, 6.098, 8.196], [8.67, 9.215, 6.756], [1.891, 0.118, 5.924], [1.746, 9.463, 9.916], [4.352, 3.371, 7.802], [6.119, 1.372, 12.155], [10.084, 5.055, 5.793], [0.534, 0.724, 6.628], [9.955, 4.656, 10.325], [1.067, 7.062, 6.246], [2.015, 9.735, 12.874], [6.296, 4.018, 12.103], [8.748, 9.251, 8.378], [8.274, 3.358, 5.384], [9.363, 3.619, 7.823], [5.638, 2.512, 8.39], [3.879, 2.851, 11.776], [6.038, 10.326, 11.641], [4.527, 5.679, 12.885], [0.856, 5.311, 10.924], [4.597, 10.316, 5.825], [0.81, 0.624, 8.257], [6.348, 6.304, 9.131], [2.386, 2.895, 10.996], [3.61, 6.255, 16.909], [2.168, 0.381, 9.147], [7.698, 5.417, 9.126], [6.838, 9.308, 12.643], [0.812, 6.894, 10.552], [0.482, 7.565, 17.233], [1.953, 9.072, 16.624], [5.403, 1.055, 17.298], [1.982, 0.696, 22.183], [1.928, 10.188, 18.457], [10.461, 5.82, 18.013], [3.731, 7.095, 22.615], [3.731, 9.902, 22.556], [7.23, 9.904, 22.563], [7.233, 1.846, 22.614], [3.732, 4.653, 22.561], [7.314, 0.674, 18.904], [2.21, 1.339, 17.469], [7.399, 5.792, 18.165], [8.972, 4.7, 20.607], [1.192, 3.682, 16.616], [8.98, 7.421, 20.8], [8.981, 0.699, 22.186], [5.48, 9.948, 20.602], [8.955, 3.222, 16.984], [2.758, 3.74, 14.333], [5.577, 10.011, 18.472], [9.023, 8.348, 17.222], [1.982, 5.947, 22.188], [9.472, 5.252, 14.081], [3.266, 6.834, 15.449], [8.97, 9.948, 20.601], [0.071, 0.67, 18.503], [7.229, 4.655, 22.569], [5.48, 4.699, 20.606], [5.483, 0.698, 22.187], [3.82, 0.458, 15.046], [5.495, 4.568, 18.31], [7.112, 8.648, 18.869], [3.731, 1.843, 22.613], [0.232, 3.284, 21.088], [0.204, 1.944, 16.86], [8.998, 4.545, 18.473], [1.979, 4.695, 20.605], [7.842, 6.882, 15.407], [3.733, 8.533, 21.084], [1.982, 2.169, 20.796], [5.482, 7.42, 20.802], [1.979, 9.944, 20.6], [2.859, 5.536, 13.786], [7.235, 2.009, 17.38], [0.229, 9.903, 22.553], [0.232, 7.095, 22.613], [3.629, 4.66, 16.908], [8.7, 0.679, 16.735], [0.232, 8.532, 21.083], [3.73, 9.279, 18.876], [7.232, 3.289, 21.09], [8.94, 10.007, 18.431], [7.233, 7.097, 22.616], [3.732, 3.284, 21.087], [0.232, 3.417, 19.013], [3.842, 9.128, 15.49], [0.233, 1.844, 22.612], [8.98, 5.949, 22.191], [5.484, 2.171, 20.801], [7.191, 3.384, 18.984], [7.089, 7.462, 17.111], [5.483, 5.948, 22.191], [8.982, 2.172, 20.799], [0.23, 4.653, 22.558], [2.34, 6.551, 17.895], [1.874, 4.469, 18.302], [3.724, 3.608, 19.007], [1.982, 7.418, 20.798], [0.38, 8.721, 18.917], [7.231, 8.538, 21.087], [1.275, 2.505, 12.061], [5.552, 8.885, 16.61], [2.564, 1.403, 13.521], [0.501, 1.344, 14.96], [0.21, 9.61, 14.252], [5.076, 6.534, 17.566], [3.834, 2.437, 16.314], [0.297, 3.553, 13.906]]}, "structure_after_r2SCAN": {"cell_angstrom": [10.5, 10.5, 28.0], "elements": "O Si O O O O O O O O O O O Si Si Si O O Si Si O O O O Si Si O Si Si O Si O Si O O O O Si O Si Si O O O Si O O O O O Si O O O O O O O Si O Si O Si O O Si Si Si Si O O O Hf O O Hf Hf O O O O O O O O O O O O Hf O O O Hf O Hf O O O O O O Hf O Hf O O Hf Hf Hf O O Hf O O O Hf Hf O O O O Hf O Hf Hf O Hf O Hf O Hf O O Hf Hf O O O Hf O O O Hf O O Ca O Ca O Ca Ca", "tags": "01100111000100001100110111110001100100111000001010010110000111100011001111121122222111212221111211212221112211212222112211212122112221122211121211111111", "positions_angstrom": [[9.02, 7.674, 6.266], [7.816, 7.947, 12.334], [4.487, 9.934, 11.698], [6.569, 7.898, 8.875], [5.704, 0.952, 7.917], [5.973, 3.169, 16.736], [6.991, 6.576, 12.538], [2.641, 1.668, 9.925], [7.184, 9.766, 6.328], [5.627, 4.313, 5.7], [6.888, 3.154, 7.584], [2.065, 4.3, 10.348], [9.786, 10.264, 6.225], [10.114, 6.482, 6.604], [3.222, 9.884, 6.546], [6.782, 3.162, 5.956], [9.077, 7.811, 13.357], [0.06, 7.074, 15.222], [4.653, 4.762, 6.965], [9.652, 3.538, 6.24], [5.563, 5.989, 10.497], [8.356, 8.129, 10.806], [3.261, 10.345, 8.098], [5.786, 2.64, 9.95], [5.875, 5.534, 12.016], [2.006, 7.822, 9.978], [3.167, 7.745, 11.142], [9.182, 6.495, 14.468], [9.175, 4.836, 8.862], [6.327, 1.685, 5.465], [5.993, 0.391, 6.393], [6.815, 10.127, 10.225], [3.394, 8.857, 12.329], [0.166, 2.249, 6.099], [3.303, 5.57, 6.541], [1.248, 5.281, 12.556], [5.41, 5.811, 7.931], [2.508, 6.942, 6.958], [4.078, 8.186, 13.636], [5.524, 2.698, 11.529], [7.661, 8.901, 9.544], [2.224, 7.022, 8.55], [3.272, 8.268, 6.465], [9.987, 6.098, 8.196], [8.67, 9.215, 6.756], [1.891, 0.118, 5.924], [1.755, 9.449, 9.91], [4.352, 3.371, 7.802], [6.137, 1.333, 12.168], [10.084, 5.055, 5.793], [0.534, 0.724, 6.628], [9.96, 4.641, 10.313], [1.067, 7.062, 6.246], [2.047, 9.566, 12.896], [6.347, 3.971, 12.085], [8.748, 9.251, 8.378], [8.274, 3.358, 5.384], [9.363, 3.619, 7.823], [5.638, 2.512, 8.39], [3.909, 2.811, 11.778], [6.078, 10.277, 11.68], [4.525, 5.56, 12.86], [0.855, 5.276, 10.95], [4.597, 10.316, 5.825], [0.81, 0.624, 8.257], [6.348, 6.304, 9.131], [2.406, 2.853, 11.026], [3.629, 5.964, 16.918], [2.168, 0.381, 9.147], [7.698, 5.417, 9.126], [6.916, 9.278, 12.671], [0.835, 6.865, 10.58], [0.472, 7.218, 17.214], [1.912, 8.773, 16.578], [5.391, 0.724, 17.313], [1.983, 0.324, 22.162], [1.922, 9.839, 18.447], [10.466, 5.476, 18.004], [3.732, 6.722, 22.594], [3.732, 9.53, 22.534], [7.231, 9.531, 22.542], [7.234, 1.473, 22.593], [3.733, 4.28, 22.54], [7.33, 0.327, 18.873], [2.211, 1.002, 17.484], [7.414, 5.438, 18.088], [8.973, 4.327, 20.586], [1.214, 3.368, 16.607], [8.982, 7.048, 20.778], [8.982, 0.326, 22.164], [5.481, 9.575, 20.581], [8.968, 2.89, 16.967], [2.742, 3.596, 14.312], [5.581, 9.668, 18.463], [9.025, 7.998, 17.215], [1.983, 5.574, 22.167], [9.377, 5.029, 13.959], [3.302, 6.58, 15.467], [8.972, 9.575, 20.58], [0.074, 0.323, 18.508], [7.231, 4.282, 22.548], [5.482, 4.326, 20.585], [5.484, 0.325, 22.166], [3.791, 0.197, 15.053], [5.517, 4.241, 18.29], [7.115, 8.294, 18.852], [3.733, 1.47, 22.592], [0.234, 2.911, 21.066], [0.22, 1.628, 16.88], [9.003, 4.205, 18.459], [1.98, 4.322, 20.584], [7.814, 6.653, 15.339], [3.735, 8.16, 21.063], [1.984, 1.796, 20.775], [5.483, 7.047, 20.781], [1.98, 9.571, 20.579], [2.867, 5.382, 13.775], [7.246, 1.661, 17.353], [0.231, 9.53, 22.532], [0.234, 6.722, 22.592], [3.651, 4.371, 16.914], [8.736, 0.333, 16.714], [0.233, 8.159, 21.062], [3.729, 8.929, 18.844], [7.233, 2.916, 21.069], [8.95, 9.661, 18.409], [7.234, 6.724, 22.595], [3.734, 2.911, 21.066], [0.243, 3.064, 18.984], [3.847, 8.871, 15.49], [0.235, 1.471, 22.591], [8.982, 5.577, 22.17], [5.485, 1.798, 20.78], [7.2, 3.03, 18.961], [7.086, 7.14, 17.082], [5.484, 5.576, 22.17], [8.983, 1.799, 20.778], [0.232, 4.281, 22.537], [2.338, 6.232, 17.881], [1.884, 4.152, 18.3], [3.737, 3.244, 18.978], [1.983, 7.045, 20.777], [0.385, 8.366, 18.895], [7.232, 8.165, 21.066], [1.306, 2.41, 12.083], [5.564, 8.581, 16.589], [2.549, 1.238, 13.536], [0.535, 1.095, 14.963], [0.281, 9.358, 14.348], [5.092, 6.228, 17.583], [3.845, 2.126, 16.368], [0.28, 3.384, 13.968]]}, "run_times": ["melt and quench of 2 cells with the learned potential PET-MAD, 64 runs (152 atoms): 1,801 to 5,402 s each on 4 vCPUs (AMD EPYC, Intel Xeon).", "r²SCAN relaxation, 128 runs (152 atoms): 85 to 883 s each on 16 vCPUs (AMD EPYC, Intel Xeon).", "HSE06 single point, 4 runs (152 atoms): 352 to 643 s each on 16 vCPUs (AMD EPYC, Intel Xeon)."]}